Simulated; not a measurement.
{"formula": "VB", "space_group": "Cmcm", "property": "lattice thermal conductivity", "of": {"temperature_K": 300}, "method": {"name": "the phonons' Boltzmann equation with three-phonon, four-phonon and isotope scattering but none by electrons, and wave-like tunnelling between branches, on forces from r²SCAN", "program": "The DFT code, phono3py 4.13 and FourPhonon 1.3, with our own scripts for the force constants", "known_error": "In our test on six metals, against the lattice's part in published calculations that have the electrons' scattering, three came within 15% and three were about 2 to 4 times too high, and four carbides and nitrides that we checked for their high values were 4 to 9 times too high."}, "notes": ["The conductivity is a mean over directions, for the perfect lattice as it is at 0 K, whether or not that survives to this temperature.", "The force constants were fitted to the forces in 128 randomly displaced supercells, without the long-range forces of Born charges, which need a gap.", "In r²SCAN the crystal has no gap, or one of under 0.1 eV. Heat that electrons carry, which is most of a good metal's, is left out, and so is their scattering of phonons. In our test, InAs, InSb and black phosphorus, whose calculated gaps are under 0.1 eV, came within 13% of their measured conductivities. Cu, TiC and θ-TaN came within 15% of the lattice's part in published calculations that have that scattering, but W was 4 times as high. Al was about 2 to 3.5 times as high as published even without it.", "The strongest bonds set the cubic forces' share, which says little of a loosely held atom.", "The carriers' medians are weighted by the heat that each mode carries, and that of the free path needn't be the product of the other two. These medians follow whichever modes still carry the heat, so more scattering can raise them.", "Branches are counted from the lowest at each wavevector.", "The phonons' mesh has 4,046 wavevectors, and a listed mode's share of the heat is that of all its equivalent wavevectors together. The modes nearest Γ also stand for the longer waves that the mesh misses, so their shares, and those of the lowest frequencies, depend on the mesh.", "The grains' walls are taken to scatter every phonon.", "The heat capacity and the diffusivity too are the vibrations' alone.", "The supercells' electrons are smeared by 0.2 eV, which weakens any anomaly that comes from the Fermi surface.", "Wavevectors q are in the reciprocal axes of the conventional cell."], "caution": "Some of these results are doubtful; see the notes after them.", "structure": {"cell": {"a": 3.031, "b": 8.004, "c": 2.957}, "sites": [["V", "4c", 0, 0.1476, 0.25], ["B", "4c", 0, 0.4373, 0.25]], "relaxed_in": "r²SCAN", "starting_structure": "a measured one from the Crystallography Open Database"}, "values": {"conductivity_W_per_m_K": 160, "conductivity_by_axis_W_per_m_K": {"a": 160, "b": 140, "c": 180}, "isotopically_pure_conductivity_W_per_m_K": 160, "conductivity_in_100_nm_grains_W_per_m_K": 49, "lattice_thermal_diffusivity_mm2_per_s": 53, "isochoric_heat_capacity_MJ_per_m3_K": 3.03, "heat_carriers": {"median_free_path_nm": 360, "median_speed_km_per_s": 5.8, "median_lifetime_ps": 52, "percent_of_heat_capacity_that_carries_half_the_heat": 2.0}, "frequency_below_which_heat_is_carried_cm-1": {"50%": 174, "90%": 272}, "percent_of_heat_by_frequency_cm-1": {"0 to 100": 16, "100 to 150": 17, "150 to 200": 33, "200 to 250": 17, "250 to 300": 11, "over 300": 5}, "percent_of_heat_by_branch": {"1": 38, "2": 28, "3": 31, "4": 1, "5": 1, "6": 1, "7 to 12": 0}, "modes_that_carry_the_most_heat": [{"branch": 3, "at": "q = (0, 0, 1/17)", "equivalent_wavevectors": 2, "frequency_cm-1": 70, "speed_km_per_s": 10, "lifetime_ps": 200, "percent_of_heat": 1.6}, {"branch": 3, "at": "q = (0, 1/7, 1/17)", "equivalent_wavevectors": 4, "frequency_cm-1": 89, "speed_km_per_s": 9.8, "lifetime_ps": 140, "percent_of_heat": 1.5}, {"branch": 3, "at": "q = (0, 1/7, 0)", "equivalent_wavevectors": 2, "frequency_cm-1": 64, "speed_km_per_s": 11, "lifetime_ps": 190, "percent_of_heat": 1.3}, {"branch": 3, "at": "q = (1/17, 2/7, 1/17)", "equivalent_wavevectors": 8, "frequency_cm-1": 151, "speed_km_per_s": 9.2, "lifetime_ps": 80, "percent_of_heat": 1.1}, {"branch": 3, "at": "q = (1/17, 0, 0)", "equivalent_wavevectors": 2, "frequency_cm-1": 62, "speed_km_per_s": 9.5, "lifetime_ps": 170, "percent_of_heat": 1.1}, {"branch": 3, "at": "q = (1/17, 1/7, 1/17)", "equivalent_wavevectors": 8, "frequency_cm-1": 113, "speed_km_per_s": 9.9, "lifetime_ps": 41, "percent_of_heat": 0.8}, {"branch": 3, "at": "q = (1/17, 1/7, 0)", "equivalent_wavevectors": 4, "frequency_cm-1": 90, "speed_km_per_s": 10.0, "lifetime_ps": 71, "percent_of_heat": 0.8}, {"branch": 3, "at": "q = (2/17, 2/7, 1/17)", "equivalent_wavevectors": 8, "frequency_cm-1": 184, "speed_km_per_s": 8.5, "lifetime_ps": 68, "percent_of_heat": 0.8}], "heat_capacity_weighted_anharmonic_linewidth_percent_of_frequency": 0.22, "cubic_forces_at_classical_thermal_displacements_percent_of_harmonic": 10, "four_phonon_percent_of_heat_carrying_phonons_scattering": 1, "tunnelling_percent_of_conductivity": 0}, "ground_state": {"method": "r²SCAN", "program": "dft", "energy_above_hull_meV_per_atom": 0, "magnetic_order": "none"}, "notes_on_the_results": {"notes": ["Its phonons live so long that scattering by electrons, which is left out, may well dominate. So the conductivity may be several times too high, and fall too fast with temperature.", "The conductivity would be 2% higher without four-phonon scattering, and 3% lower in the relaxation-time approximation.", "Our own correction for the longest sound waves, which phono3py's mesh samples poorly, gives 6% of the conductivity.", "A separate calculation of its harmonic spectrum, by frozen waves, found no imaginary mode at its own wavevectors."]}, "run_times": {"this_property": ["Drawing of randomly displaced supercells: 1 s on 4 vCPUs (Intel Xeon).", "r²SCAN single point, 112 runs: from 5 s (20 atoms, 108 k-points) to 65 s (32 atoms, 168 k-points) on 16 vCPUs, summing to 33 min.", "r²SCAN single point, 20 runs: from 10 s (16 atoms, 100 k-points) to 16 s (20 atoms, 80 k-points) on 4 vCPUs (AMD EPYC), summing to 4.1 min.", "phono3py and FourPhonon, phonon Boltzmann transport with three-phonon scattering and randomly sampled four-phonon processes, after a fit of force constants to given forces (4 atoms, 4,046 three-phonon q-points): 7.3 min on 16 vCPUs (Intel Xeon).", "Together these used 11 vCPU-hours."]}}